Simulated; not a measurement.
{"formula": "Sc6As3TeS2", "space_group": "C2/m", "property": "plasma frequency and Fermi velocity", "method": {"name": "r²SCAN", "program": "The DFT code and BoltzTraP2 26.3.1", "known_error": "In our tests on 28 metals, its plasma frequencies missed the measured ones by 13% in the median and were mostly too high, most of all in the magnets Fe and FeSn, at 1.7 and 2.6 times the measured."}, "notes": ["BoltzTraP2 interpolated the bands from 14418 irreducible k-points. The sums over the Fermi surface are at 300 K, without spin–orbit coupling. The plasma frequency is Drude's, unscreened. All electrons are taken to have one mean free path λ, which isn't calculated. Correlations that make electrons heavier are left out."], "structure": {"cell": {"a": 16.822, "b": 3.858, "c": 7.764, "beta": 103.24}, "sites": [["Sc", "4i", 0.1682, 0, 0.0846], ["Sc", "4i", 0.1769, 0, 0.5895], ["Sc", "4i", 0.4972, 0, 0.2248], ["As", "2a", 0, 0, 0], ["As", "4i", 0.3369, 0, 0.668], ["Te", "2c", 0, 0, 0.5], ["S", "4i", 0.331, 0, 0.1639]], "relaxed_in": "r²SCAN", "starting_structure": "a calculated one from the Alexandria database"}, "values": {"plasma_frequency_eV": 3.75, "rms_fermi_velocity_1e5_m_per_s": 5.28, "resistivity_times_mean_free_path_1e-16_ohm_m2": 19.3, "lowest_plasma_frequency_eV": 3.15, "highest_plasma_frequency_eV": 4.23, "resistivity_times_mean_free_path_along_best_axis_1e-16_ohm_m2": 16.0, "resistivity_times_mean_free_path_along_worst_axis_1e-16_ohm_m2": 25.5}, "ground_state": {"method": "r²SCAN", "program": "dft", "energy_above_hull_meV_per_atom": 52, "magnetic_order": "none"}, "notes_on_the_results": {"notes": ["The plasma frequency is 4.23 eV at 6° from the normal to the bc plane, 3.79 along b and 3.15 at 6° from c, with a root mean square of 3.75. On their own k-mesh, these sums have 0.39 states per eV and atom at the Fermi level.", "The resistivity times λ is 16.0 × 10⁻¹⁶ Ω m² at 5° from a, 18.8 along b and 25.5 at 5° from the normal to the ab plane, with a harmonic mean of 19.3."]}, "run_times": {"this_property": ["r²SCAN single point with band energies, 21 runs (12 atoms, 200 k-points): from 13 s (bands at 82 k-points) to 70 s (bands at 1,803 k-points) on 16 vCPUs (AMD EPYC), summing to 14 min.", "BoltzTraP2, band interpolation and Boltzmann transport, 4 runs (12 atoms, 5 bands): from 3 s (82 irreducible k-points) to 20 s (1,968 irreducible k-points) on 4 vCPUs (AMD EPYC), summing to 30 s.", "BoltzTraP2, band interpolation and Boltzmann transport, 2 runs (12 atoms, 5 bands): 65 s (4,730 irreducible k-points) and 10 min (14,418 irreducible k-points) on 32 vCPUs (AMD EPYC).", "Together these used 10 vCPU-hours."]}}